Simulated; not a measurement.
{"formula": "Mg4Pd5Bi4", "space_group": "R3m", "property": "relaxed structure and formation energy", "method": {"name": "r²SCAN", "program": "dft", "known_error": "On compounds other than oxides and halides in our tests, it missed measured formation enthalpies by 0.06 eV per atom and volumes by 1.6% on average. Its competing phases and elements may have used any of our builds. Put on one zero, their energies agreed within 0.13 meV per atom in nine of ten, but about one magnetic run in fifty ended in another state."}, "notes": ["A learned potential took the relaxation's first steps, and DFT finished it. No distortion of lower symmetry was looked for, except any that an order of spins or orbitals brings, so the crystal may be unstable against one.", "The values with spin–orbit coupling rest on a further run, with no atom moved. All the others leave it out. In our tests on four compounds of Pb, formation energies lay 0.12 eV per atom below measured enthalpies on average without the coupling, and 0.03 below with it.", "The hull is built from a list of measured and predicted phases of these elements, in the same method. Most of those were relaxed by a learned potential and then loosely by DFT, which in a few left the potential's cell as it was.", "In our tests the cohesive energies of 22 transition metals missed by 0.4 eV per atom on average, and a compound carries its elements' errors in proportion.", "Without spin–orbit coupling, which lowers free atoms of Tl, Pb, Bi and Po, the cohesive energy is too high.", "The states at the Fermi level are averaged over about 0.1 eV.", "A label such as Mg1 counts that element's sites, in the structure's order.", "The formation energy is relative to hcp Mg, fcc Pd (ferromagnetic in r²SCAN, unlike the real metal; the moments lower that metal by about 10 meV per Pd atom) and rhombohedral Bi.", "Our list of phases has no other structure of this formula, so none was compared."], "values": {"formation_energy_eV_per_atom": -0.488, "energy_above_hull_meV_per_atom": 16, "cohesive_energy_eV_per_atom": 3.29, "band_gap_eV": 0.0, "states_at_fermi_level_per_eV_per_atom": 0.34, "unenhanced_sommerfeld_coefficient_mJ_per_K2_per_mol_of_atoms": 0.8, "density_g_per_cm3": 8.82, "volume_Å3_per_atom": 21.22, "magnetic_order": "none", "formation_energy_with_spin_orbit_eV_per_atom": -0.443, "band_gap_with_spin_orbit_eV": 0.0, "states_at_fermi_level_with_spin_orbit_per_eV_per_atom": 0.37, "dimensions_of_bonding": 3, "is_polar": true, "nearest_neighbours_Å": {"Mg–Pd": 2.71, "Pd–Bi": 2.77}, "neighbours": {"Mg1": "5 Pd (1 at 2.71, 3 at 2.84 and 1 at 2.96 Å) and 6 Bi (3 at 3.22 and 3 at 3.27 Å)", "Mg2": "7 Pd (3 at 2.79, 3 at 2.84 and 1 at 2.94 Å) and 3 Bi at 3.26 Å [3 more Bi at 3.36 Å]", "Mg3": "4 Pd (3 at 2.83 and 1 at 2.89 Å) and 6 Bi (3 at 3.22 and 3 at 3.23 Å)", "Mg4": "4 Pd (1 at 2.76 and 3 at 2.81 Å) and 6 Bi (3 at 3.22 and 3 at 3.27 Å)", "Pd1 and Pd4": "4 Mg at 2.71 to 2.83 Å and 4 Bi at 2.77 to 2.81 Å", "Pd2": "4 Bi (1 at 2.80 and 3 at 2.81 Å), 4 Mg (3 at 2.84 and 1 at 2.94 Å) and 3 Pd at 3.31 Å", "Pd3": "4 Mg (3 at 2.79 and 1 at 2.89 Å), 4 Bi (1 at 2.86 and 3 at 2.87 Å) and 3 Pd at 3.21 Å", "Pd5": "4 Mg (3 at 2.84 and 1 at 2.96 Å), 4 Bi (1 at 2.85 and 3 at 2.87 Å) and 6 Pd (3 at 3.21 and 3 at 3.31 Å)", "Bi1 and Bi2": "4 Pd at 2.79 to 2.81 Å and 6 Mg at 3.22 to 3.27 Å", "Bi3": "7 Pd (3 at 2.81, 1 at 2.86 and 3 at 2.87 Å) and 6 Mg (3 at 3.27 and 3 at 3.36 Å)", "Bi4": "5 Pd (1 at 2.77, 1 at 2.85 and 3 at 2.87 Å) and 6 Mg (3 at 3.23 and 3 at 3.26 Å)"}, "lowest_mixture_of_other_formulas": [{"formula": "MgPdBi", "space_group": "F-43m", "share_of_atoms": 0.692, "formation_energy_eV_per_atom": -0.501, "structure_is_by_analogy": true}, {"formula": "PdBi", "space_group": "P6_3/mmc", "share_of_atoms": 0.154, "formation_energy_eV_per_atom": -0.298, "structure_is_from": "the Materials Project"}, {"formula": "MgPd", "space_group": "Pm-3m", "share_of_atoms": 0.154, "formation_energy_eV_per_atom": -0.717, "structure_is_from": "the Materials Project"}], "energy_above_that_mixture_meV_per_atom": 16}, "structure": {"cell": {"a": 4.615, "c": 44.866}, "sites": [["Mg", "3a", 0, 0, 0], ["Mg", "3a", 0, 0, 0.2455], ["Mg", "3a", 0, 0, 0.4963], ["Mg", "3a", 0, 0, 0.7471], ["Pd", "3a", 0, 0, 0.0604], ["Pd", "3a", 0, 0, 0.3111], ["Pd", "3a", 0, 0, 0.5608], ["Pd", "3a", 0, 0, 0.8086], ["Pd", "3a", 0, 0, 0.934], ["Bi", "3a", 0, 0, 0.1227], ["Bi", "3a", 0, 0, 0.3735], ["Bi", "3a", 0, 0, 0.6245], ["Bi", "3a", 0, 0, 0.8705]], "relaxed_in": "r²SCAN", "before_relaxation": {"source": "a calculated one from the Open Quantum Materials Database", "space_group": "R3m", "cell": {"a": 4.64, "c": 45.08}, "sites": [["Mg", "3a", 0, 0, 0], ["Mg", "3a", 0, 0, 0.2454], ["Mg", "3a", 0, 0, 0.4963], ["Mg", "3a", 0, 0, 0.7468], ["Pd", "3a", 0, 0, 0.0604], ["Pd", "3a", 0, 0, 0.3113], ["Pd", "3a", 0, 0, 0.5606], ["Pd", "3a", 0, 0, 0.8082], ["Pd", "3a", 0, 0, 0.934], ["Bi", "3a", 0, 0, 0.1226], ["Bi", "3a", 0, 0, 0.3736], ["Bi", "3a", 0, 0, 0.6249], ["Bi", "3a", 0, 0, 0.8702]]}}, "notes_on_the_results": {"notes": ["No lower state came from starting with parallel or opposed spins."]}, "run_times": {"relaxation_and_ground_state": ["The learned potential PET-MAD, first guess at the structure, which DFT may not use (13 atoms): 12 s on 4 vCPUs (AMD EPYC).", "r²SCAN single point, 8 runs (13 atoms): from 23 s to 75 s (both of those: 128 k-points, spin-polarised, light settings) on 4 vCPUs, summing to 4.9 min.", "r²SCAN single point, 3 runs: from 12 s (13 atoms, 432 k-points) to 37 s (26 atoms, 64 k-points, spin-polarised, light settings) on 16 vCPUs, summing to 75 s.", "r²SCAN relaxation (13 atoms, 128 k-points, 4 steps): 10 s on 16 vCPUs (AMD EPYC).", "r²SCAN single point with band energies (13 atoms, 196 k-points, bands at 88 k-points): 17 s on 16 vCPUs (AMD EPYC).", "r²SCAN single point with density of states (13 atoms, 100 k-points, 800-point k-mesh for the density of states): 14 s on 16 vCPUs (AMD EPYC).", "r²SCAN+SOC single point with density of states (13 atoms, 100 k-points, 800-point k-mesh for the density of states): 61 s on 16 vCPUs (AMD EPYC).", "Together these used 68 vCPU-minutes."]}}